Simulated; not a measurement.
{"material": "amorphous SiO₂/largely crystalline HfO₂ with an oxide layer of 50% Ga and 50% Nb", "family": "dipole layers between amorphous silica and largely crystalline hafnia", "design": {"dopant": "Ga", "codopant": "Nb", "share": 50}, "added_cations_1e14_per_cm2": {"Ga": 3.63, "Nb": 3.63}, "method": "Learned potentials made this structure. NEP89 quenched the two films, and PET-MAD relaxed them, and then, with every mass set to 25 u, melted the middle of the stack at 5000 K, held it at 3200 K for 4.5 ps, cooled it to 1400 K in 9 ps and then to 100 K, and relaxed it. r²SCAN at 500 eV (PAW, Γ point, dipole correction) then relaxed it for up to 12 steps, towards 0.12 eV/Å. Atoms tagged 0 stayed where the potentials put them, and those tagged 2 moved as one body. The undoped stacks' and crystalline oxides' values were calculated beforehand in the DFT code, with the same PAW files. A threshold shift is the vacuum step of a blank, which is the same stack with a layer of HfO₂, less this stack's.", "check_against_measurements": "This method missed its check: for six elements, differences between mean shifts were 0.32 V off, where 0.25 was allowed and predicting no change gives 0.44. That supports a large change's direction, and not its size. The other quantities are unchecked. No measured shift was compared for Ga. No measured shift was compared for Nb.", "limits": "There is no silicon channel, gate metal or fixed charge, and the layer was put at the interface by hand. The potentials have no explicit long-range electrostatics. PET-MAD's energies favour large dipoles more than r²SCAN's do, so it probably exaggerates differences between layers. The slab's free faces can set its gap. The melt's height is fixed by an assumed volume for each oxide, which the added thickness mostly repeats.", "note": "This is one small glass. Its step scatters from glass to glass by 0.6 to 1.2 V, depending on the layer, so only the mean of many is a prediction. A state's shares are as the DFT code divides it among the atoms, and another division would give other shares.", "zero_of_the_shifts": "The blank only adds HfO₂ to HfO₂, which should shift nothing, yet its vacuum step lies 0.26 ± 0.05 V from that of the stack with no layer, for an unknown cause. So the zero of these shifts is unsure by about that much, and those from the blank were mostly more negative than the measured ones. This layer's mean shift is negative from the blank and positive from the stack with no layer, so the calculation doesn't show which way it moves a threshold.", "threshold_shift_of_all_cells_V": {"mean": -0.053, "standard_error": 0.07, "cells": 127, "mean_from_the_stack_with_no_layer": 0.209}, "r2SCAN": {"vacuum_step_hafnia_less_silica_eV": -1.096, "slab_gap_eV": 3.13, "highest_filled_state_shares": {"Si": 0.0, "O": 0.94, "Hf": 0.05, "Ga": 0.0, "Nb": 0.0}, "lowest_empty_state_shares": {"Si": 0.01, "O": 0.31, "Hf": 0.03, "Ga": 0.01, "Nb": 0.65}, "threshold_shift_V": -0.682, "largest_force_left_eV_per_angstrom": 0.099, "dopants": {"Ga": {"effective_coordination_number": 4.39, "oxygen_bond_angstrom": 1.876, "share_of_its_oxygens_on_Si": 0.12, "share_of_its_oxygens_on_Hf": 0.75}, "Nb": {"effective_coordination_number": 4.3, "oxygen_bond_angstrom": 1.897, "share_of_its_oxygens_on_Si": 0.33, "share_of_its_oxygens_on_Hf": 0.5}}, "Si_O_Si_bridges": 42, "oxygens_on_one_Si": 12, "O_O_bonds": 0}, "structure_from_the_learned_potentials": {"cell_angstrom": [10.5, 10.5, 29.0], "elements": "Si O O Si O O O O O O O O O O Si O O O O Si O Si O Si O O O Si O O Si O Si Si O O O O O Si O O Si Si Si Si Si O O O O O O Si Si O O O Si Si Si Si O O O O O O Si Si O O O O O Hf O O Hf Hf O O O Hf Hf O Hf O Hf O O Hf O O O O O O O O O O Hf Hf O Hf O Hf Hf Hf O O Hf O O O O O O O O Hf O O O O O O Hf O O Hf O Hf Hf O Hf O Hf Hf Hf O O O O Ga Nb Nb Nb O O O Ga O Ga O O O O O O O O Ga O O O Nb", "tags": "011000001100101101111111010100100110011011101011111001101100001100000110122221121212221222111222221221211121111121112211121121211222111122212122111111111111111111111111", "positions_angstrom": [[5.218, 5.362, 7.938], [1.548, 6.147, 11.248], [8.226, 3.868, 9.187], [4.324, 3.213, 6.049], [1.137, 1.319, 5.865], [6.629, 0.207, 6.068], [0.399, 10.289, 8.019], [4.559, 6.758, 7.379], [2.796, 4.34, 9.955], [2.689, 4.261, 12.703], [2.836, 3.386, 5.408], [2.194, 7.564, 6.595], [0.747, 8.296, 10.009], [7.838, 1.337, 8.185], [1.764, 3.23, 9.33], [9.693, 6.072, 9.942], [4.456, 1.588, 6.178], [8.719, 8.843, 9.599], [6.91, 6.983, 11.064], [9.327, 2.392, 12.258], [5.547, 5.443, 9.461], [4.574, 9.694, 9.333], [3.761, 10.47, 10.468], [5.76, 2.867, 11.46], [0.028, 6.51, 5.447], [0.365, 2.664, 12.509], [10.154, 7.907, 7.6], [0.224, 6.948, 10.834], [5.563, 3.87, 5.173], [4.366, 4.037, 7.472], [7.956, 3.861, 14.445], [4.326, 9.26, 6.227], [7.028, 4.199, 5.875], [9.567, 4.756, 9.023], [9.934, 7.353, 12.169], [3.38, 8.829, 8.591], [7.637, 2.713, 6.083], [5.908, 8.925, 9.859], [6.478, 2.022, 12.667], [1.472, 2.885, 6.144], [4.185, 6.14, 11.478], [10.22, 9.423, 14.224], [7.361, 8.518, 10.525], [0.607, 7.782, 6.277], [2.833, 5.187, 11.383], [0.201, 0.11, 6.398], [9.825, 0.468, 14.432], [6.094, 4.428, 11.732], [6.512, 4.47, 14.976], [0.22, 4.531, 20.168], [4.226, 2.425, 11.445], [1.792, 2.91, 7.735], [9.182, 0.542, 6.086], [5.724, 5.846, 10.994], [7.865, 2.325, 9.493], [9.522, 5.233, 7.496], [6.356, 2.317, 10.064], [2.007, 1.869, 10.189], [10.381, 8.952, 8.832], [7.81, 1.194, 6.583], [5.103, 0.162, 6.62], [3.623, 8.076, 7.166], [0.257, 3.78, 9.514], [8.84, 1.946, 10.771], [5.194, 0.178, 8.227], [0.514, 9.245, 5.563], [6.644, 5.122, 7.17], [0.252, 3.848, 5.671], [9.777, 5.136, 5.909], [3.122, 1.256, 11.204], [8.519, 3.656, 12.951], [8.309, 4.967, 5.187], [0.286, 9.838, 19.992], [5.517, 8.514, 22.002], [5.518, 5.795, 21.818], [2.02, 7.049, 23.399], [2.019, 5.796, 21.818], [0.584, 9.672, 17.084], [6.741, 8.783, 18.406], [5.515, 1.794, 23.391], [7.152, 9.859, 20.185], [3.765, 0.501, 23.756], [3.715, 9.948, 20.154], [7.266, 9.631, 22.288], [0.267, 4.386, 22.305], [2.014, 3.269, 22.009], [7.587, 1.191, 16.866], [7.263, 2.941, 23.825], [9.014, 1.794, 23.394], [9.016, 3.272, 22.012], [5.108, 7.799, 19.441], [1.756, 2.996, 13.938], [6.522, 2.912, 17.468], [7.266, 8.195, 23.821], [2.01, 0.545, 21.804], [9.02, 5.8, 21.824], [9.013, 0.547, 21.805], [2.018, 8.516, 22.001], [0.222, 7.069, 20.048], [0.264, 2.94, 23.827], [5.515, 0.543, 21.804], [3.763, 5.141, 19.988], [3.766, 4.384, 22.298], [2.262, 0.971, 19.695], [6.432, 10.436, 14.922], [9.026, 5.977, 19.675], [3.768, 8.197, 23.82], [1.875, 5.867, 19.631], [5.643, 5.928, 19.712], [10.494, 5.537, 16.326], [7.307, 4.804, 20.205], [9.001, 4.695, 17.9], [5.517, 7.047, 23.4], [7.413, 1.918, 19.999], [7.559, 7.207, 19.338], [9.12, 1.896, 17.971], [7.263, 0.499, 23.76], [3.77, 5.752, 23.772], [2.711, 9.888, 15.207], [2.881, 2.039, 15.437], [6.007, 5.608, 17.681], [3.767, 9.632, 22.284], [0.252, 1.868, 20.036], [8.53, 9.871, 18.034], [7.268, 5.752, 23.778], [8.047, 2.526, 15.356], [9.018, 8.518, 22.01], [9.893, 7.25, 17.672], [5.658, 1.131, 19.824], [5.517, 3.268, 22.006], [0.275, 5.753, 23.781], [2.013, 1.794, 23.392], [2.283, 7.658, 18.656], [0.054, 3.197, 18.587], [8.982, 0.634, 19.7], [5.012, 10.227, 12.623], [0.268, 9.634, 22.286], [0.262, 0.499, 23.761], [9.02, 7.051, 23.406], [9.484, 8.734, 16.281], [7.266, 4.386, 22.303], [1.534, 2.037, 17.86], [3.764, 2.941, 23.821], [0.271, 8.197, 23.82], [6.079, 0.341, 17.994], [5.802, 8.725, 15.575], [7.139, 4.482, 16.841], [1.981, 0.764, 16.429], [3.367, 9.458, 13.563], [1.209, 4.927, 17.905], [3.854, 2.081, 19.824], [2.603, 0.77, 12.676], [3.731, 8.816, 18.58], [7.512, 9.443, 11.894], [0.555, 8.479, 18.748], [4.681, 8.273, 14.237], [0.1, 7.194, 15.207], [0.549, 1.364, 14.945], [8.951, 1.025, 13.169], [7.428, 8.21, 16.349], [2.915, 10.473, 17.912], [4.984, 8.651, 17.182], [0.981, 4.32, 15.132], [0.441, 7.876, 13.535], [2.125, 8.278, 12.948], [8.788, 4.955, 15.387], [8.841, 0.142, 15.662], [6.674, 0.19, 13.066]]}, "structure_after_r2SCAN": {"cell_angstrom": [10.5, 10.5, 29.0], "elements": "Si O O Si O O O O O O O O O O Si O O O O Si O Si O Si O O O Si O O Si O Si Si O O O O O Si O O Si Si Si Si Si O O O O O O Si Si O O O Si Si Si Si O O O O O O Si Si O O O O O Hf O O Hf Hf O O O Hf Hf O Hf O Hf O O Hf O O O O O O O O O O Hf Hf O Hf O Hf Hf Hf O O Hf O O O O O O O O Hf O O O O O O Hf O O Hf O Hf Hf O Hf O Hf Hf Hf O O O O Ga Nb Nb Nb O O O Ga O Ga O O O O O O O O Ga O O O Nb", "tags": "011000001100101101111111010100100110011011101011111001101100001100000110122221121212221222111222221221211121111121112211121121211222111122212122111111111111111111111111", "positions_angstrom": [[5.218, 5.362, 7.938], [1.577, 6.164, 11.213], [8.253, 3.88, 9.187], [4.324, 3.213, 6.049], [1.137, 1.319, 5.865], [6.629, 0.207, 6.068], [0.399, 10.289, 8.019], [4.559, 6.758, 7.379], [2.842, 4.382, 9.909], [2.798, 4.322, 12.651], [2.836, 3.386, 5.408], [2.194, 7.564, 6.595], [0.769, 8.308, 9.993], [7.838, 1.337, 8.185], [1.8, 3.263, 9.322], [9.702, 6.099, 9.937], [4.456, 1.588, 6.178], [8.745, 8.868, 9.569], [6.952, 7.02, 11.051], [9.459, 2.441, 12.174], [5.595, 5.454, 9.446], [4.582, 9.689, 9.33], [3.782, 10.466, 10.472], [5.819, 2.919, 11.469], [0.028, 6.51, 5.447], [0.499, 2.704, 12.415], [10.154, 7.907, 7.6], [0.251, 6.964, 10.82], [5.563, 3.87, 5.173], [4.366, 4.037, 7.472], [8.153, 3.961, 14.345], [4.326, 9.26, 6.227], [7.028, 4.199, 5.875], [9.587, 4.776, 9.027], [10.004, 7.385, 12.17], [3.38, 8.829, 8.591], [7.637, 2.713, 6.083], [5.928, 8.936, 9.849], [6.584, 2.128, 12.679], [1.472, 2.885, 6.144], [4.218, 6.218, 11.409], [10.366, 9.487, 14.121], [7.393, 8.552, 10.506], [0.607, 7.782, 6.277], [2.887, 5.24, 11.331], [0.201, 0.11, 6.398], [9.985, 0.534, 14.342], [6.116, 4.487, 11.724], [6.689, 4.516, 14.874], [0.467, 4.617, 20.041], [4.294, 2.451, 11.43], [1.792, 2.91, 7.735], [9.182, 0.542, 6.086], [5.761, 5.894, 10.972], [7.906, 2.334, 9.482], [9.522, 5.233, 7.496], [6.415, 2.334, 10.086], [2.078, 1.904, 10.166], [10.381, 8.952, 8.832], [7.81, 1.194, 6.583], [5.103, 0.162, 6.62], [3.623, 8.076, 7.166], [0.296, 3.823, 9.517], [8.929, 1.944, 10.715], [5.194, 0.178, 8.227], [0.514, 9.245, 5.563], [6.644, 5.122, 7.17], [0.252, 3.848, 5.671], [9.777, 5.136, 5.909], [3.186, 1.288, 11.184], [8.662, 3.731, 12.83], [8.309, 4.967, 5.187], [0.549, 9.926, 19.876], [5.774, 8.602, 21.88], [5.776, 5.883, 21.696], [2.278, 7.137, 23.278], [2.277, 5.884, 21.696], [0.802, 9.773, 16.977], [6.979, 8.854, 18.296], [5.772, 1.882, 23.269], [7.391, 9.948, 20.064], [4.023, 0.589, 23.634], [3.978, 10.04, 20.029], [7.524, 9.72, 22.166], [0.525, 4.474, 22.184], [2.272, 3.357, 21.887], [7.805, 1.31, 16.785], [7.521, 3.029, 23.704], [9.271, 1.882, 23.272], [9.274, 3.36, 21.891], [5.347, 7.882, 19.338], [1.905, 3.007, 13.859], [6.753, 3.02, 17.382], [7.524, 8.284, 23.7], [2.268, 0.633, 21.683], [9.278, 5.888, 21.702], [9.271, 0.635, 21.683], [2.276, 8.604, 21.88], [0.473, 7.151, 19.954], [0.522, 3.028, 23.705], [5.773, 0.631, 21.682], [4.013, 5.233, 19.865], [4.024, 4.472, 22.176], [2.516, 1.059, 19.587], [6.62, 10.491, 14.852], [9.272, 6.063, 19.556], [4.026, 8.285, 23.699], [2.118, 5.949, 19.506], [5.889, 6.015, 19.603], [10.688, 5.611, 16.22], [7.562, 4.891, 20.074], [9.223, 4.781, 17.752], [5.775, 7.136, 23.279], [7.666, 1.994, 19.862], [7.8, 7.295, 19.245], [9.371, 1.974, 17.861], [7.521, 0.587, 23.639], [4.028, 5.84, 23.651], [2.905, 9.917, 15.127], [3.075, 2.074, 15.319], [6.209, 5.734, 17.555], [4.025, 9.72, 22.162], [0.495, 1.962, 19.925], [8.771, 9.937, 17.94], [7.525, 5.84, 23.656], [8.307, 2.635, 15.265], [9.275, 8.606, 21.888], [10.109, 7.345, 17.588], [5.912, 1.209, 19.707], [5.775, 3.356, 21.885], [0.532, 5.841, 23.659], [2.271, 1.882, 23.271], [2.52, 7.743, 18.55], [0.298, 3.274, 18.466], [9.235, 0.713, 19.585], [5.127, 10.369, 12.577], [0.526, 9.722, 22.164], [0.52, 0.587, 23.64], [9.277, 7.139, 23.284], [9.694, 8.816, 16.188], [7.524, 4.474, 22.181], [1.783, 2.117, 17.751], [4.022, 3.03, 23.7], [0.529, 8.285, 23.698], [6.306, 0.415, 17.873], [6.016, 8.759, 15.469], [7.339, 4.598, 16.729], [2.184, 0.811, 16.342], [3.531, 9.499, 13.479], [1.433, 5.023, 17.786], [4.1, 2.164, 19.713], [2.675, 0.826, 12.661], [3.975, 8.89, 18.475], [7.584, 9.497, 11.844], [0.788, 8.55, 18.649], [4.88, 8.336, 14.124], [0.353, 7.28, 15.137], [0.724, 1.406, 14.854], [9.08, 1.092, 13.104], [7.652, 8.274, 16.242], [3.15, 10.54, 17.801], [5.209, 8.716, 17.073], [1.09, 4.295, 15.067], [0.611, 7.946, 13.448], [2.286, 8.333, 12.831], [8.955, 5.109, 15.241], [9.03, 0.219, 15.589], [6.805, 0.286, 13.019]]}, "run_times": ["melt and quench of 2 cells with the learned potential PET-MAD, 64 runs (168 atoms): 3,096 to 5,842 s each on 4 vCPUs (AMD EPYC, Intel Xeon).", "r²SCAN relaxation, 127 runs (168 atoms): 116 to 860 s each on 16 vCPUs (AMD EPYC, Intel Xeon).", "HSE06 single point, 4 runs (168 atoms): 423 to 811 s each on 16 vCPUs (AMD EPYC, Intel Xeon)."]}